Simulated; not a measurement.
{"formula": "Ba4Pt3O9", "space_group": "P1", "property": "electric field gradients and quadrupole couplings", "method": {"name": "r²SCAN", "program": "dft", "known_error": "In our tests on 74 crystals, 83 quadrupole couplings of various elements lay typically 10% from the measured ones, and within 25% four times in five, though small ones can be far off."}, "notes": ["The gradients are for atoms at rest. Vzz is the tensor's principal value of largest size. A coupling is the size of eQVzz/h, for the isotope's tabulated quadrupole moment Q (Stone, IAEA, INDC(NDS)-0833, 2021). A site's number counts its element's sites in the structure's order.", "Spin–orbit coupling is left out, which can move the gradients at and beside Pt. In our tests it moved some heavy elements' by next to nothing, and Bi's in Bi₂Se₃ by over half.", "The remaining notes are on the crystal's structure and ground state.", "In our tests on compounds of Rh, Ir, Pd, Pt or Au with oxygen or a halogen, the gap in r²SCAN was typically 30 to 50% narrower than HSE06's, which may itself be too wide."], "caution": "Some of these results are doubtful; see the notes after them.", "values": {"sites": {"Ba1": {"Vzz_1e21_V_per_m2": -5.73, "asymmetry": 0.92, "isotope": "137Ba", "quadrupole_coupling_size_MHz": 32.7, "highest_NQR_line_MHz": 18.5}, "Ba2": {"Vzz_1e21_V_per_m2": 6.23, "asymmetry": 0.31, "isotope": "137Ba", "quadrupole_coupling_size_MHz": 35.6, "highest_NQR_line_MHz": 18.1}, "Ba3": {"Vzz_1e21_V_per_m2": 12.5, "asymmetry": 0.92, "isotope": "137Ba", "quadrupole_coupling_size_MHz": 71.4, "highest_NQR_line_MHz": 40.4}, "Ba4": {"Vzz_1e21_V_per_m2": 12.3, "asymmetry": 0.76, "isotope": "137Ba", "quadrupole_coupling_size_MHz": 70.4, "highest_NQR_line_MHz": 38.5}, "Ba5": {"Vzz_1e21_V_per_m2": -2.68, "asymmetry": 0.98, "isotope": "137Ba", "quadrupole_coupling_size_MHz": 15.3, "highest_NQR_line_MHz": 8.78}, "Ba6": {"Vzz_1e21_V_per_m2": -6.75, "asymmetry": 0.94, "isotope": "137Ba", "quadrupole_coupling_size_MHz": 38.5, "highest_NQR_line_MHz": 21.9}, "Ba7": {"Vzz_1e21_V_per_m2": 11.5, "asymmetry": 0.28, "isotope": "137Ba", "quadrupole_coupling_size_MHz": 65.4, "highest_NQR_line_MHz": 33.1}, "Ba8": {"Vzz_1e21_V_per_m2": 6.16, "asymmetry": 0.72, "isotope": "137Ba", "quadrupole_coupling_size_MHz": 35.2, "highest_NQR_line_MHz": 19.0}, "Ba9": {"Vzz_1e21_V_per_m2": 7.02, "asymmetry": 0.67, "isotope": "137Ba", "quadrupole_coupling_size_MHz": 40.0, "highest_NQR_line_MHz": 21.5}, "Ba10": {"Vzz_1e21_V_per_m2": 2.98, "asymmetry": 0.43, "isotope": "137Ba", "quadrupole_coupling_size_MHz": 17.0, "highest_NQR_line_MHz": 8.74}, "Ba11": {"Vzz_1e21_V_per_m2": 13.7, "asymmetry": 0.18, "isotope": "137Ba", "quadrupole_coupling_size_MHz": 78.2, "highest_NQR_line_MHz": 39.3}, "Ba12": {"Vzz_1e21_V_per_m2": -11.6, "asymmetry": 0.78, "isotope": "137Ba", "quadrupole_coupling_size_MHz": 66.5, "highest_NQR_line_MHz": 36.5}, "Pt1": {"Vzz_1e21_V_per_m2": null}, "Pt2": {"Vzz_1e21_V_per_m2": null}, "Pt3": {"Vzz_1e21_V_per_m2": null}, "Pt4": {"Vzz_1e21_V_per_m2": null}, "Pt5": {"Vzz_1e21_V_per_m2": null}, "Pt6": {"Vzz_1e21_V_per_m2": null}, "Pt7": {"Vzz_1e21_V_per_m2": null}, "Pt8": {"Vzz_1e21_V_per_m2": null}, "Pt9": {"Vzz_1e21_V_per_m2": null}, "O1": {"Vzz_1e21_V_per_m2": 14.5, "asymmetry": 0.06, "Vzz_axis": "towards a neighbouring Pt", "isotope": "17O", "quadrupole_coupling_size_MHz": 8.99, "highest_NQR_line_MHz": 2.69}, "O2": {"Vzz_1e21_V_per_m2": -12.2, "asymmetry": 0.5, "Vzz_axis": "at 87° to its shortest bond (to Pt)", "isotope": "17O", "quadrupole_coupling_size_MHz": 7.53, "highest_NQR_line_MHz": 2.16}, "O3": {"Vzz_1e21_V_per_m2": -11.9, "asymmetry": 0.44, "Vzz_axis": "at 88° to its shortest bond (to Pt)", "isotope": "17O", "quadrupole_coupling_size_MHz": 7.34, "highest_NQR_line_MHz": 2.13}, "O4": {"Vzz_1e21_V_per_m2": -11.9, "asymmetry": 0.45, "Vzz_axis": "at 88° to its shortest bond (to Pt)", "isotope": "17O", "quadrupole_coupling_size_MHz": 7.38, "highest_NQR_line_MHz": 2.13}, "O5": {"Vzz_1e21_V_per_m2": -12.3, "asymmetry": 0.56, "Vzz_axis": "at 88° to its shortest bond (to Pt)", "isotope": "17O", "quadrupole_coupling_size_MHz": 7.6, "highest_NQR_line_MHz": 2.16}, "O6": {"Vzz_1e21_V_per_m2": 15.7, "asymmetry": 0.07, "Vzz_axis": "towards a neighbouring Pt", "isotope": "17O", "quadrupole_coupling_size_MHz": 9.74, "highest_NQR_line_MHz": 2.92}, "O7": {"Vzz_1e21_V_per_m2": 15.4, "asymmetry": 0.05, "Vzz_axis": "towards a neighbouring Pt", "isotope": "17O", "quadrupole_coupling_size_MHz": 9.51, "highest_NQR_line_MHz": 2.85}, "O8": {"Vzz_1e21_V_per_m2": -12.0, "asymmetry": 0.52, "Vzz_axis": "at 87° to its shortest bond (to Pt)", "isotope": "17O", "quadrupole_coupling_size_MHz": 7.45, "highest_NQR_line_MHz": 2.13}, "O9": {"Vzz_1e21_V_per_m2": -12.2, "asymmetry": 0.52, "Vzz_axis": "at 88° to its shortest bond (to Pt)", "isotope": "17O", "quadrupole_coupling_size_MHz": 7.55, "highest_NQR_line_MHz": 2.16}, "O10": {"Vzz_1e21_V_per_m2": -11.5, "asymmetry": 0.47, "Vzz_axis": "at 87° to its shortest bond (to Pt)", "isotope": "17O", "quadrupole_coupling_size_MHz": 7.11, "highest_NQR_line_MHz": 2.05}, "O11": {"Vzz_1e21_V_per_m2": -12.1, "asymmetry": 0.46, "Vzz_axis": "at 88° to its shortest bond (to Pt)", "isotope": "17O", "quadrupole_coupling_size_MHz": 7.51, "highest_NQR_line_MHz": 2.17}, "O12": {"Vzz_1e21_V_per_m2": 15.0, "asymmetry": 0.03, "Vzz_axis": "towards a neighbouring Pt", "isotope": "17O", "quadrupole_coupling_size_MHz": 9.26, "highest_NQR_line_MHz": 2.78}, "O13": {"Vzz_1e21_V_per_m2": -10.1, "asymmetry": 0.24, "Vzz_axis": "at 89° to its shortest bond (to Pt)", "isotope": "17O", "quadrupole_coupling_size_MHz": 6.24, "highest_NQR_line_MHz": 1.85}, "O14": {"Vzz_1e21_V_per_m2": -11.6, "asymmetry": 0.12, "Vzz_axis": "at 88° to its shortest bond (to Pt)", "isotope": "17O", "quadrupole_coupling_size_MHz": 7.21, "highest_NQR_line_MHz": 2.16}, "O15": {"Vzz_1e21_V_per_m2": -12.4, "asymmetry": 0.23, "Vzz_axis": "at 90° to its shortest bond (to Pt)", "isotope": "17O", "quadrupole_coupling_size_MHz": 7.7, "highest_NQR_line_MHz": 2.29}, "O16": {"Vzz_1e21_V_per_m2": -11.7, "asymmetry": 0.54, "Vzz_axis": "at 88° to its shortest bond (to Pt)", "isotope": "17O", "quadrupole_coupling_size_MHz": 7.27, "highest_NQR_line_MHz": 2.07}, "O17": {"Vzz_1e21_V_per_m2": -12.0, "asymmetry": 0.55, "Vzz_axis": "at 89° to its shortest bond (to Pt)", "isotope": "17O", "quadrupole_coupling_size_MHz": 7.43, "highest_NQR_line_MHz": 2.12}, "O18": {"Vzz_1e21_V_per_m2": 15.2, "asymmetry": 0.1, "Vzz_axis": "towards a neighbouring Pt", "isotope": "17O", "quadrupole_coupling_size_MHz": 9.4, "highest_NQR_line_MHz": 2.81}, "O19": {"Vzz_1e21_V_per_m2": -12.5, "asymmetry": 0.27, "Vzz_axis": "at 89° to its shortest bond (to Pt)", "isotope": "17O", "quadrupole_coupling_size_MHz": 7.71, "highest_NQR_line_MHz": 2.28}, "O20": {"Vzz_1e21_V_per_m2": -12.0, "asymmetry": 0.2, "Vzz_axis": "at 89° to its shortest bond (to Pt)", "isotope": "17O", "quadrupole_coupling_size_MHz": 7.41, "highest_NQR_line_MHz": 2.21}, "O21": {"Vzz_1e21_V_per_m2": -10.3, "asymmetry": 0.36, "Vzz_axis": "at 89° to its shortest bond (to Pt)", "isotope": "17O", "quadrupole_coupling_size_MHz": 6.35, "highest_NQR_line_MHz": 1.86}, "O22": {"Vzz_1e21_V_per_m2": 15.5, "asymmetry": 0.09, "Vzz_axis": "towards a neighbouring Pt", "isotope": "17O", "quadrupole_coupling_size_MHz": 9.62, "highest_NQR_line_MHz": 2.88}, "O23": {"Vzz_1e21_V_per_m2": -12.1, "asymmetry": 0.54, "Vzz_axis": "at 88° to its shortest bond (to Pt)", "isotope": "17O", "quadrupole_coupling_size_MHz": 7.51, "highest_NQR_line_MHz": 2.14}, "O24": {"Vzz_1e21_V_per_m2": -11.5, "asymmetry": 0.54, "Vzz_axis": "at 88° to its shortest bond (to Pt)", "isotope": "17O", "quadrupole_coupling_size_MHz": 7.1, "highest_NQR_line_MHz": 2.03}, "O25": {"Vzz_1e21_V_per_m2": -12.0, "asymmetry": 0.17, "Vzz_axis": "at 90° to its shortest bond (to Pt)", "isotope": "17O", "quadrupole_coupling_size_MHz": 7.44, "highest_NQR_line_MHz": 2.22}, "O26": {"Vzz_1e21_V_per_m2": -10.6, "asymmetry": 0.32, "Vzz_axis": "at 89° to its shortest bond (to Pt)", "isotope": "17O", "quadrupole_coupling_size_MHz": 6.56, "highest_NQR_line_MHz": 1.93}, "O27": {"Vzz_1e21_V_per_m2": -11.8, "asymmetry": 0.15, "Vzz_axis": "at 89° to its shortest bond (to Pt)", "isotope": "17O", "quadrupole_coupling_size_MHz": 7.33, "highest_NQR_line_MHz": 2.19}}}, "structure": {"cell": {"a": 8.625, "b": 10.063, "c": 10.143, "alpha": 60.35, "beta": 89.81, "gamma": 89.71}, "sites": [["Ba", "1a", 0, 0, 0], ["Ba", "1a", -0.0002, 0.6528, 0.6919], ["Ba", "1a", 0.0015, 0.2883, 0.3358], ["Ba", "1a", 0.2513, 0.6898, 0.0032], ["Ba", "1a", 0.2509, 0.972, 0.3419], ["Ba", "1a", 0.2531, 0.3096, 0.6539], ["Ba", "1a", 0.499, 0.3356, 0.3128], ["Ba", "1a", 0.5014, 0.9915, 0.0178], ["Ba", "1a", 0.5033, 0.6278, 0.6704], ["Ba", "1a", 0.7485, 0.985, 0.3292], ["Ba", "1a", 0.7506, 0.6726, 0.0035], ["Ba", "1a", 0.7522, 0.3109, 0.6751], ["Pt", "1a", 0.0067, 0.5704, 0.4122], ["Pt", "1a", 0.1557, 0.9857, 0.6741], ["Pt", "1a", 0.2512, 0.3975, 0.9309], ["Pt", "1a", 0.3453, 0.6508, 0.3365], ["Pt", "1a", 0.4943, 0.9821, 0.5981], ["Pt", "1a", 0.5902, 0.3213, 0.0088], ["Pt", "1a", 0.6686, 0.6493, 0.3364], ["Pt", "1a", 0.8322, 0.9856, 0.6752], ["Pt", "1a", 0.9125, 0.3194, 0.0088], ["O", "1a", 0.024, 0.1413, 0.1772], ["O", "1a", 0.067, 0.3229, 0.8568], ["O", "1a", 0.0682, 0.4703, 0.0096], ["O", "1a", 0.1914, 0.5026, 0.3289], ["O", "1a", 0.1916, 0.6394, 0.4921], ["O", "1a", 0.2301, 0.8285, 0.1745], ["O", "1a", 0.273, 0.0022, 0.8353], ["O", "1a", 0.3062, 0.1297, 0.514], ["O", "1a", 0.3113, 0.8324, 0.6789], ["O", "1a", 0.4342, 0.4766, 0.0018], ["O", "1a", 0.4368, 0.3192, 0.8587], ["O", "1a", 0.4767, 0.1507, 0.1814], ["O", "1a", 0.5069, 0.4838, 0.49], ["O", "1a", 0.5072, 0.6569, 0.1834], ["O", "1a", 0.5066, 0.7899, 0.3508], ["O", "1a", 0.6772, 0.8333, 0.6824], ["O", "1a", 0.6797, 0.13, 0.5208], ["O", "1a", 0.7159, 0.9993, 0.8361], ["O", "1a", 0.7508, 0.1778, 0.0028], ["O", "1a", 0.751, 0.3268, 0.1526], ["O", "1a", 0.7525, 0.4779, 0.8524], ["O", "1a", 0.7829, 0.8218, 0.1731], ["O", "1a", 0.8207, 0.6393, 0.4908], ["O", "1a", 0.8248, 0.5025, 0.3305], ["O", "1a", 0.9932, 0.141, 0.6606], ["O", "1a", 0.995, 0.9699, 0.5251], ["O", "1a", 0.9949, 0.8399, 0.8276]], "relaxed_in": "r²SCAN", "starting_structure": "a calculated one from the Materials Project"}, "ground_state": {"method": "r²SCAN", "program": "dft", "energy_above_hull_meV_per_atom": 0, "magnetic_order": "none"}, "notes_on_the_results": {"notes": ["In 10²¹ V/m², Vzz comes out as +11.2 (asymmetry 0.66) at Pt1, −10.2 (asymmetry 0.57) at Pt2, +10.2 (asymmetry 0.59) at Pt3, −6.52 (asymmetry 0.63) at Pt4, +13.2 (asymmetry 0.86) at Pt5, −7.05 (asymmetry 0.47) at Pt6, −7.86 (asymmetry 0.58) at Pt7, −9.93 (asymmetry 0.50) at Pt8 and −6.93 (asymmetry 0.29) at Pt9. That isn't given as a value, since it's what is left of large parts that cancel, on which our codes have disagreed.", "By Löwdin's projections, O22's p orbital along the axis of Vzz holds 1.38 electrons, and the two across it 1.78 each on average; O6's p orbital along the axis of Vzz holds 1.39 electrons, and the two across it 1.77 each on average; O7's p orbital along the axis of Vzz holds 1.39 electrons, and the two across it 1.77 each on average. These counts move charge from anions to cations, so they compare only between sites with like neighbours, and to about 0.03 electron. In our tests such counts followed large changes of a gradient, but not always those of about 10%.", "Where the asymmetry is near 1, Vzz's sign and axis say little."]}, "run_times": {"this_property": ["r²SCAN single point with electric field gradients (48 atoms, 64 k-points): 2.2 min on 16 vCPUs (Intel Xeon).", "r²SCAN single point (48 atoms, 64 k-points): 3.3 min on 16 vCPUs (Intel Xeon).", "Together these used 89 vCPU-minutes."]}}